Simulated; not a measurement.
{"series": "Light impurities in ordered TiAlN₂, between the sites", "what_changes": "the guest", "about": "These values are gathered from the members' own records, and the series may have further members that aren't given here. A pair of members is compared in the methods that have both. The methods disagree on it if two put it in opposite orders, each by more than any stated margin, and it's otherwise too close to tell if one is within that margin. Signs are counted likewise. A percentage is null where the mean size is within the margin. Agreement between methods doesn't show that they're right.", "quantities": [{"quantity": "the static solution energy from the guest's element, in eV", "methods_and_checks": ["Calculated in VASP, in an ideal crystal, at r²SCAN's structures, which began from learned potentials' searches. The other methods are single points. We found no sound measurement for this sort of guest and host, so these values are unchecked."], "members": [{"member": "H", "note": "The guest's element is taken as H₂ gas.", "r²SCAN": 2.55, "r²SCAN+rVV10": 2.53, "PBEsol": 2.31, "RPBE": 2.51}, {"member": "He", "note": "The guest's element is taken as He gas.", "r²SCAN": 5.19, "r²SCAN+rVV10": 5.18, "PBEsol": 5.03, "RPBE": 5.17}, {"member": "B", "note": "The guest's element is taken as α-rhombohedral B.", "r²SCAN": 5.82, "r²SCAN+rVV10": 5.87, "PBEsol": 5.16, "RPBE": 5.08}, {"member": "C", "note": "The guest's element is taken as diamond, which is not its standard state.", "r²SCAN": 4.7, "r²SCAN+rVV10": 4.77, "PBEsol": 4.87, "RPBE": 4.36}, {"member": "O", "note": "The guest's element is taken as O₂ gas. In its lowest form the guest has taken a host atom's site, and pushed that atom out.", "r²SCAN": 0.53, "r²SCAN+rVV10": 0.47, "PBEsol": 0.54, "RPBE": 0.79}, {"member": "F", "note": "The guest's element is taken as F₂ gas. In its lowest form the guest has taken a host atom's site, and pushed that atom out.", "r²SCAN": 1.87, "r²SCAN+rVV10": 1.85, "PBEsol": 1.89, "RPBE": 1.95}, {"member": "P", "note": "The guest's element is taken as P₂ gas, which is not its standard state. In its lowest form the guest has taken a host atom's site, and pushed that atom out. Its own record lists a doubt.", "r²SCAN": 6.69, "r²SCAN+rVV10": 6.59, "PBEsol": 6.28, "RPBE": 6.27}, {"member": "S", "note": "The guest's element is taken as S₂ gas, which is not its standard state. In its lowest form the guest has taken a host atom's site, and pushed that atom out. Its own record lists a doubt.", "r²SCAN": 5.61, "r²SCAN+rVV10": 5.49, "PBEsol": 5.15, "RPBE": 5.32}, {"member": "Cl", "note": "The guest's element is taken as Cl₂ gas. In its lowest form the guest has taken a host atom's site, and pushed that atom out. Its own record lists a doubt.", "r²SCAN": 7.52, "r²SCAN+rVV10": 7.41, "PBEsol": 7.05, "RPBE": 7.24}, {"member": "Ar", "note": "The guest's element is taken as Ar gas. In its lowest form the guest has taken a host atom's site, and pushed that atom out. Its own record lists a doubt.", "r²SCAN": 14.26, "r²SCAN+rVV10": 14.15, "PBEsol": 13.25, "RPBE": 13.64}, {"member": "Br", "note": "The guest's element is taken as Br₂ gas, which is not its standard state. In its lowest form the guest has taken a host atom's site, and pushed that atom out. Its own record lists a doubt.", "r²SCAN": 10.01, "r²SCAN+rVV10": 9.89, "PBEsol": 9.33, "RPBE": 9.52}, {"member": "I", "note": "The guest's element is taken as I₂ gas, which is not its standard state. In its lowest form the guest has taken a host atom's site, and pushed that atom out. Its own record lists a doubt.", "r²SCAN": 14.58, "r²SCAN+rVV10": 14.44, "PBEsol": 13.48, "RPBE": 13.54}], "agreement": {"margin": 0.03, "all methods": {"on_each_member's_sign": {"agree": 12, "disagree": 0}, "on_each_pair's_order": {"agree": 63, "disagree": 3}}, "r²SCAN+rVV10 against r²SCAN": {"on_each_member's_sign": {"agree": 12, "disagree": 0}, "on_each_pair's_order": {"agree": 66, "disagree": 0}, "mean_difference": -0.0575, "mean_absolute_difference_as_percent_of_the_mean_size": 1.2, "mean_absolute_difference_in_changes_between_members_as_percent_of_their_mean_size": 1.6}, "PBEsol against r²SCAN": {"on_each_member's_sign": {"agree": 12, "disagree": 0}, "on_each_pair's_order": {"agree": 65, "disagree": 0, "too_close_to_tell": 1}, "mean_difference": -0.416, "mean_absolute_difference_as_percent_of_the_mean_size": 6.8, "mean_absolute_difference_in_changes_between_members_as_percent_of_their_mean_size": 9.3}, "RPBE against r²SCAN": {"on_each_member's_sign": {"agree": 12, "disagree": 0}, "on_each_pair's_order": {"agree": 63, "disagree": 3}, "mean_difference": -0.328, "mean_absolute_difference_as_percent_of_the_mean_size": 5.8, "mean_absolute_difference_in_changes_between_members_as_percent_of_their_mean_size": 8.5}}}, {"quantity": "the static migration barrier in the easiest direction, in eV", "methods_and_checks": [{"for": ["H"], "about": "Calculated in VASP, in an ideal crystal, at r²SCAN's structures, which began from learned potentials' searches. The other methods are single points. A check against measurements of hydrogen in compounds had too few cases for a verdict."}, {"for": ["He", "F", "P", "S", "Cl", "Ar", "Br", "I"], "about": "Calculated in VASP, in an ideal crystal, at r²SCAN's structures, which began from learned potentials' searches. The other methods are single points. We found no sound measurement for this sort of guest and host, so these values are unchecked."}, {"for": ["B", "C", "O"], "about": "Calculated in VASP, in an ideal crystal, at r²SCAN's structures, which began from learned potentials' searches. The other methods are single points. A check against measurements of B, C, N or O in compounds had too few cases for a verdict."}], "members": [{"member": "H", "note": "With vacancies in equilibrium, r²SCAN has at most about 10^-9 of the guests as interstitials at 400 °C.", "r²SCAN": 0.34, "r²SCAN+rVV10": 0.34, "PBEsol": 0.24, "RPBE": 0.28}, {"member": "He", "note": "With vacancies in equilibrium, r²SCAN has at most about 10^-23 of the guests as interstitials at 400 °C.", "r²SCAN": 0.26, "r²SCAN+rVV10": 0.27, "PBEsol": 0.31, "RPBE": 0.23}, {"member": "B", "note": "With vacancies in equilibrium, r²SCAN has at most about 10^-24 of the guests as interstitials at 400 °C.", "r²SCAN": 0.68, "r²SCAN+rVV10": 0.69, "PBEsol": 1.08, "RPBE": 0.84}, {"member": "C", "note": "With vacancies in equilibrium, r²SCAN has at most about 10^-19 of the guests as interstitials at 400 °C.", "r²SCAN": 1.98, "r²SCAN+rVV10": 1.98, "PBEsol": 1.99, "RPBE": 1.86}, {"member": "O", "note": "In its lowest form the guest has taken a host atom's site, and pushed that atom out. With vacancies in equilibrium, r²SCAN has at most about 10^-17 of the guests as interstitials at 400 °C.", "r²SCAN": 2.34, "r²SCAN+rVV10": 2.37, "PBEsol": 2.47, "RPBE": 2.16}, {"member": "F", "note": "In its lowest form the guest has taken a host atom's site, and pushed that atom out. With vacancies in equilibrium, r²SCAN has at most about 10^-13 of the guests as interstitials at 400 °C.", "r²SCAN": 0.92, "r²SCAN+rVV10": 0.91, "PBEsol": 1.14, "RPBE": 1.04}, {"member": "P", "note": "In its lowest form the guest has taken a host atom's site, and pushed that atom out. With vacancies in equilibrium, r²SCAN has at most about 10^-20 of the guests as interstitials at 400 °C. Its own record lists a doubt.", "r²SCAN": 2.12, "r²SCAN+rVV10": 2.13, "PBEsol": 1.81, "RPBE": 1.87}, {"member": "S", "note": "In its lowest form the guest has taken a host atom's site, and pushed that atom out. With vacancies in equilibrium, r²SCAN has at most about 10^-17 of the guests as interstitials at 400 °C. Its own record lists a doubt.", "r²SCAN": 3.56, "r²SCAN+rVV10": 3.57, "PBEsol": 3.32, "RPBE": 3.19}, {"member": "Cl", "note": "In its lowest form the guest has taken a host atom's site, and pushed that atom out. With vacancies in equilibrium, r²SCAN has at most about 10^-16 of the guests as interstitials at 400 °C. Its own record lists a doubt.", "r²SCAN": 3.6, "r²SCAN+rVV10": 3.64, "PBEsol": 3.44, "RPBE": 3.24}, {"member": "Ar", "note": "In its lowest form the guest has taken a host atom's site, and pushed that atom out. With vacancies in equilibrium, r²SCAN has at most about 10^-33 of the guests as interstitials at 400 °C. Its own record lists a doubt.", "r²SCAN": 2.36, "r²SCAN+rVV10": 2.42, "PBEsol": 2.69, "RPBE": 2.23}, {"member": "Br", "note": "In its lowest form the guest has taken a host atom's site, and pushed that atom out. With vacancies in equilibrium, r²SCAN has at most about 10^-15 of the guests as interstitials at 400 °C. Its own record lists a doubt.", "r²SCAN": 4.1, "r²SCAN+rVV10": 4.15, "PBEsol": 4.07, "RPBE": 3.66}, {"member": "I", "note": "In its lowest form the guest has taken a host atom's site, and pushed that atom out. With vacancies in equilibrium, r²SCAN has at most about 10^-23 of the guests as interstitials at 400 °C. Its own record lists a doubt.", "r²SCAN": 4.01, "r²SCAN+rVV10": 4.06, "PBEsol": 3.95, "RPBE": 3.56}], "agreement": {"margin": 0.03, "all methods": {"on_each_member's_sign": {"agree": 12, "disagree": 0}, "on_each_pair's_order": {"agree": 63, "disagree": 2, "too_close_to_tell": 1}}, "r²SCAN+rVV10 against r²SCAN": {"on_each_member's_sign": {"agree": 12, "disagree": 0}, "on_each_pair's_order": {"agree": 65, "disagree": 0, "too_close_to_tell": 1}, "mean_difference": 0.0217, "mean_absolute_difference_as_percent_of_the_mean_size": 1.1, "mean_absolute_difference_in_changes_between_members_as_percent_of_their_mean_size": 1.6}, "PBEsol against r²SCAN": {"on_each_member's_sign": {"agree": 12, "disagree": 0}, "on_each_pair's_order": {"agree": 63, "disagree": 2, "too_close_to_tell": 1}, "mean_difference": 0.02, "mean_absolute_difference_as_percent_of_the_mean_size": 7.8, "mean_absolute_difference_in_changes_between_members_as_percent_of_their_mean_size": 15.5}, "RPBE against r²SCAN": {"on_each_member's_sign": {"agree": 12, "disagree": 0}, "on_each_pair's_order": {"agree": 64, "disagree": 0, "too_close_to_tell": 2}, "mean_difference": -0.176, "mean_absolute_difference_as_percent_of_the_mean_size": 10.2, "mean_absolute_difference_in_changes_between_members_as_percent_of_their_mean_size": 14.6}}}, {"quantity": "log₁₀ of a lone interstitial's diffusivity in m²/s, in the fastest direction at 400 °C, by transition-state theory with the guest's own vibrations", "methods_and_checks": [{"for": ["H"], "about": "Calculated in VASP, in an ideal crystal, at r²SCAN's structures, which began from learned potentials' searches. The other methods are single points. A check against measurements of hydrogen in compounds had too few cases for a verdict."}, {"for": ["He", "F", "P", "S", "Cl", "Ar", "Br", "I"], "about": "Calculated in VASP, in an ideal crystal, at r²SCAN's structures, which began from learned potentials' searches. The other methods are single points. We found no sound measurement for this sort of guest and host, so these values are unchecked."}, {"for": ["B", "C", "O"], "about": "Calculated in VASP, in an ideal crystal, at r²SCAN's structures, which began from learned potentials' searches. The other methods are single points. A check against measurements of B, C, N or O in compounds had too few cases for a verdict."}], "members": [{"member": "H", "note": "With vacancies in equilibrium, r²SCAN has at most about 10^-9 of the guests as interstitials at 400 °C.", "r²SCAN": -8.7, "r²SCAN+rVV10": -8.8, "PBEsol": -8.1, "RPBE": -8.5}, {"member": "He", "note": "With vacancies in equilibrium, r²SCAN has at most about 10^-23 of the guests as interstitials at 400 °C.", "r²SCAN": -8.5, "r²SCAN+rVV10": -8.5, "PBEsol": -8.6, "RPBE": -8.3}, {"member": "B", "note": "With vacancies in equilibrium, r²SCAN has at most about 10^-24 of the guests as interstitials at 400 °C.", "r²SCAN": -12.1, "r²SCAN+rVV10": -12.2, "PBEsol": -14.3, "RPBE": -13.0}, {"member": "C", "note": "With vacancies in equilibrium, r²SCAN has at most about 10^-19 of the guests as interstitials at 400 °C.", "r²SCAN": -21.4, "r²SCAN+rVV10": -21.4, "PBEsol": -21.5, "RPBE": -20.5}, {"member": "O", "note": "In its lowest form the guest has taken a host atom's site, and pushed that atom out. With vacancies in equilibrium, r²SCAN has at most about 10^-17 of the guests as interstitials at 400 °C.", "r²SCAN": -24.6, "r²SCAN+rVV10": -24.8, "PBEsol": -24.8, "RPBE": -23.3}, {"member": "F", "note": "In its lowest form the guest has taken a host atom's site, and pushed that atom out. With vacancies in equilibrium, r²SCAN has at most about 10^-13 of the guests as interstitials at 400 °C.", "r²SCAN": -13.8, "r²SCAN+rVV10": -13.8, "PBEsol": -16.2, "RPBE": -15.2}, {"member": "P", "note": "In its lowest form the guest has taken a host atom's site, and pushed that atom out. With vacancies in equilibrium, r²SCAN has at most about 10^-20 of the guests as interstitials at 400 °C. Its own record lists a doubt.", "r²SCAN": -22.2, "r²SCAN+rVV10": -22.3, "PBEsol": -20.4, "RPBE": -20.4}, {"member": "S", "note": "In its lowest form the guest has taken a host atom's site, and pushed that atom out. With vacancies in equilibrium, r²SCAN has at most about 10^-17 of the guests as interstitials at 400 °C. Its own record lists a doubt.", "r²SCAN": -33.8, "r²SCAN+rVV10": -33.9, "PBEsol": -31.9, "RPBE": -31.0}, {"member": "Cl", "note": "In its lowest form the guest has taken a host atom's site, and pushed that atom out. With vacancies in equilibrium, r²SCAN has at most about 10^-16 of the guests as interstitials at 400 °C. Its own record lists a doubt.", "r²SCAN": -34.3, "r²SCAN+rVV10": -34.5, "PBEsol": -33.8, "RPBE": -31.6}, {"member": "Ar", "note": "In its lowest form the guest has taken a host atom's site, and pushed that atom out. With vacancies in equilibrium, r²SCAN has at most about 10^-33 of the guests as interstitials at 400 °C. Its own record lists a doubt.", "r²SCAN": -24.8, "r²SCAN+rVV10": -25.2, "PBEsol": -26.9, "RPBE": -23.7}, {"member": "Br", "note": "In its lowest form the guest has taken a host atom's site, and pushed that atom out. With vacancies in equilibrium, r²SCAN has at most about 10^-15 of the guests as interstitials at 400 °C. Its own record lists a doubt.", "r²SCAN": -38.2, "r²SCAN+rVV10": -38.6, "PBEsol": -38.0, "RPBE": -34.9}, {"member": "I", "note": "In its lowest form the guest has taken a host atom's site, and pushed that atom out. With vacancies in equilibrium, r²SCAN has at most about 10^-23 of the guests as interstitials at 400 °C. Its own record lists a doubt.", "r²SCAN": -37.5, "r²SCAN+rVV10": -37.9, "PBEsol": -37.1, "RPBE": -34.2}], "agreement": {"margin": 0.3, "all methods": {"on_each_member's_sign": {"agree": 12, "disagree": 0}, "on_each_pair's_order": {"agree": 63, "disagree": 1, "too_close_to_tell": 2}}, "r²SCAN+rVV10 against r²SCAN": {"on_each_member's_sign": {"agree": 12, "disagree": 0}, "on_each_pair's_order": {"agree": 64, "disagree": 0, "too_close_to_tell": 2}, "mean_difference": -0.167, "mean_absolute_difference_as_percent_of_the_mean_size": 0.7, "mean_absolute_difference_in_changes_between_members_as_percent_of_their_mean_size": 1.4}, "PBEsol against r²SCAN": {"on_each_member's_sign": {"agree": 12, "disagree": 0}, "on_each_pair's_order": {"agree": 63, "disagree": 1, "too_close_to_tell": 2}, "mean_difference": -0.142, "mean_absolute_difference_as_percent_of_the_mean_size": 4.5, "mean_absolute_difference_in_changes_between_members_as_percent_of_their_mean_size": 12.6}, "RPBE against r²SCAN": {"on_each_member's_sign": {"agree": 12, "disagree": 0}, "on_each_pair's_order": {"agree": 63, "disagree": 0, "too_close_to_tell": 3}, "mean_difference": 1.27, "mean_absolute_difference_as_percent_of_the_mean_size": 7.1, "mean_absolute_difference_in_changes_between_members_as_percent_of_their_mean_size": 14.4}}}]}